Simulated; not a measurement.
{"formula": "Ba2Ag4SbAs3", "space_group": "P-4m2", "property": "relaxed structure and formation energy", "method": {"name": "r²SCAN", "program": "dft", "known_error": "On compounds other than oxides and halides in our tests, it missed measured formation enthalpies by 0.06 eV per atom and volumes by 1.6% on average. Its competing phases and elements may have used any of our builds. Put on one zero, their energies agreed within 0.13 meV per atom in nine of ten, but about one magnetic run in fifty ended in another state."}, "notes": ["A learned potential took the relaxation's first steps, and DFT finished it. No distortion of lower symmetry was looked for, except any that an order of spins or orbitals brings, so the crystal may be unstable against one.", "The values with spin–orbit coupling rest on a further run, with no atom moved. All the others leave it out.", "The hull is built from a list of measured and predicted phases of these elements, in the same method. Most of those were relaxed by a learned potential and then loosely by DFT, which in a few left the potential's cell as it was.", "In our tests the cohesive energies of 22 transition metals missed by 0.4 eV per atom on average, and a compound carries its elements' errors in proportion.", "The states at the Fermi level are averaged over about 0.1 eV.", "A label such as Ag1 counts that element's sites, in the structure's order.", "Our list of phases has no other structure of this formula, so none was compared."], "values": {"formation_energy_eV_per_atom": -0.555, "energy_above_hull_meV_per_atom": 37, "cohesive_energy_eV_per_atom": 3.23, "band_gap_eV": 0.0, "states_at_fermi_level_per_eV_per_atom": 0.31, "unenhanced_sommerfeld_coefficient_mJ_per_K2_per_mol_of_atoms": 0.73, "density_g_per_cm3": 7.18, "volume_Å3_per_atom": 24.35, "magnetic_order": "none", "formation_energy_with_spin_orbit_eV_per_atom": -0.556, "band_gap_with_spin_orbit_eV": 0.0, "states_at_fermi_level_with_spin_orbit_per_eV_per_atom": 0.31, "dimensions_of_bonding": 3, "is_polar": false, "nearest_neighbours_Å": {"Ag–As": 2.6, "Ag–Sb": 2.8, "Ba–As": 3.48}, "neighbours": {"Ba": "6 As (4 at 3.48 and 2 at 3.79 Å), 8 Ag (4 at 3.54 and 4 at 3.57 Å) and 2 Sb at 3.79 Å [1 more As at 4.18 Å]", "Ag1 and Ag2": "4 As at 2.76 Å, 4 Ag at 3.27 Å and 4 Ba at 3.54 Å [AgAs₄ tetrahedron, angles 107 to 114°]", "Ag3": "3 As (1 at 2.60 and 2 at 2.80 Å) and 2 Sb at 2.80 Å [AgAs₃, flat, with angles of 111 and 124°]", "Sb": "4 Ag at 2.80 Å, 4 As at 3.27 Å and 4 Ba at 3.79 Å", "As1": "4 Ag at 2.80 Å, 4 Sb at 3.27 Å and 4 Ba at 3.79 Å", "As2": "5 Ag (1 at 2.60 and 4 at 2.76 Å) and 4 Ba at 3.48 Å"}, "lowest_mixture_of_other_formulas": [{"formula": "BaAs3", "space_group": "C2/m", "share_of_atoms": 0.3, "formation_energy_eV_per_atom": -0.78, "structure_is_from": "the Materials Project"}, {"formula": "BaAg2Sb2", "space_group": "C2/m", "share_of_atoms": 0.25, "formation_energy_eV_per_atom": -0.583, "structure_is_from": "our own calculations"}, {"formula": "BaAgAs", "space_group": "P6_3/mmc", "share_of_atoms": 0.225, "formation_energy_eV_per_atom": -0.946, "structure_is_from": "the Materials Project"}, {"formula": "Ag", "share_of_atoms": 0.225}], "energy_above_that_mixture_meV_per_atom": 37}, "structure": {"cell": {"a": 4.631, "c": 11.355}, "sites": [["Ba", "2g", 0, 0.5, 0.2362], ["Ag", "1a", 0, 0, 0], ["Ag", "1b", 0.5, 0.5, 0], ["Ag", "2g", 0, 0.5, 0.6393], ["Sb", "1c", 0.5, 0.5, 0.5], ["As", "1d", 0, 0, 0.5], ["As", "2g", 0, 0.5, 0.8685]], "relaxed_in": "r²SCAN", "before_relaxation": {"source": "a calculated one from the Alexandria database", "space_group": "P-4m2", "cell": {"a": 4.675, "c": 11.423}, "sites": [["Ba", "2g", 0, 0.5, 0.237], ["Ag", "1a", 0, 0, 0], ["Ag", "1b", 0.5, 0.5, 0], ["Ag", "2g", 0, 0.5, 0.6391], ["Sb", "1c", 0.5, 0.5, 0.5], ["As", "1d", 0, 0, 0.5], ["As", "2g", 0, 0.5, 0.8694]]}}, "notes_on_the_results": {"notes": ["Through its 6 As, Ba shares faces with 2 Ba, edges with 2 Ba, 9 Ag and 2 Sb, and corners with 8 Ba (Ba–As–Ba 129 to 140°), 10 Ag and 4 Sb. Through their 4 As, Ag1 and Ag2 each share edges with 4 Ba and 4 Ag, and corners with 8 Ba and 8 Ag (Ag–As–Ag 114 to 123°). Through its 3 As, Ag3 shares edges with 5 Ba and 2 Sb, and corners with 2 Ba, 10 Ag (Ag–As–Ag 109 to 123°) and 4 Sb. Through its 4 As, Sb shares edges with 4 Ba, 4 Ag and 4 Sb, and corners with 8 Ba, 8 Ag and 4 Sb (Sb–As–Sb 180°).", "The formation energy is relative to bcc Ba, fcc Ag, rhombohedral Sb and black As (not its usual form).", "No lower state came from starting with parallel spins."]}, "run_times": {"relaxation_and_ground_state": ["The learned potential PET-MAD, first guess at the structure, which DFT may not use (10 atoms): 16 s on 4 vCPUs (AMD EPYC).", "r²SCAN single point, 5 runs (10 atoms): from 14 s (128 k-points, light settings) to 33 s (384 k-points) on 4 vCPUs (AMD EPYC), summing to 1.9 min.", "r²SCAN relaxation (10 atoms, 192 k-points, 4 steps): 14 s on 16 vCPUs (AMD EPYC).", "r²SCAN single point with band energies (10 atoms, 196 k-points, bands at 101 k-points): 19 s on 16 vCPUs (AMD EPYC).", "r²SCAN single point with density of states (10 atoms, 147 k-points, 1,176-point k-mesh for the density of states): 21 s on 16 vCPUs (AMD EPYC).", "r²SCAN+SOC single point with density of states (10 atoms, 147 k-points, 1,176-point k-mesh for the density of states): 56 s on 16 vCPUs (AMD EPYC).", "Together these used 38 vCPU-minutes."]}}